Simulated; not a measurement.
{"series": "Atoms on a site of Ti, in monolayer TiS₃", "what_changes": "what is put in", "about": "These values are gathered from the members' own records, and the series may have further members that aren't given here. A pair of members is compared in the methods that have both. The methods disagree on it if two put it in opposite orders, each by more than any stated margin, and it's otherwise too close to tell if one is within that margin. Signs are counted likewise. A percentage is null where the mean size is within the margin. Agreement between methods doesn't show that they're right.", "quantities": [{"quantity": "the neutral defect's formation energy, with every element from its own phase, in eV", "methods_and_checks": ["Plane-wave DFT, of single defects or pairs in free-standing monolayers, in cells of 72 to 252 sites at Γ, with no spin–orbit coupling. Each charge's lowest shape and spin was searched for, and charged cells are corrected to a lone defect. HSE06, r²SCAN+rVV10 and rev-vdW-DF2 are relaxed on their own lattices. The screened hybrid, whose exact exchange follows the sheet's screening, is a single point on HSE06's structure. X_Y is X on a site of Y, v a vacancy, ad an adatom and i an interstitial. The levels missed their lab check, by about 15% of the gap against 12 that were measured on substrates, and ordered those no better than chance. HSE06's type of doping was right in 24 of 26 cases. No formation energy was checked against a measurement."], "members": [{"member": "v_Ti", "note": "At the charge 0 the same atoms were 0.1 eV lower as another defect, in r²SCAN+rVV10, which isn't counted.", "HSE06": 6.57, "r²SCAN+rVV10": 6.62, "rev-vdW-DF2": 6.1}, {"member": "S_Ti", "HSE06": 6.75, "r²SCAN+rVV10": 6.49, "rev-vdW-DF2": 5.87}, {"member": "V_Ti", "note": "Its reservoir is a metal that HSE06 suits poorly.", "HSE06": 1.15, "r²SCAN+rVV10": 1.45, "rev-vdW-DF2": 1.48}, {"member": "Cr_Ti", "note": "Its reservoir is a metal that HSE06 suits poorly.", "HSE06": 2.96, "r²SCAN+rVV10": 2.77, "rev-vdW-DF2": 2.81}, {"member": "Nb_Ti", "HSE06": 0.76, "r²SCAN+rVV10": 0.73, "rev-vdW-DF2": 0.65}, {"member": "Mo_Ti", "HSE06": 2.56, "r²SCAN+rVV10": 2.49, "rev-vdW-DF2": 2.17}, {"member": "Hf_Ti", "HSE06": -0.82, "r²SCAN+rVV10": -0.8, "rev-vdW-DF2": -0.68}, {"member": "Ta_Ti", "note": "The defect overlaps its images, so this value depends on the cell's size. In r²SCAN+rVV10 it moves by +0.18 eV from Γ to the zone's boundary. In rev-vdW-DF2 a carrier spreads over the cell, unlike in HSE06.", "HSE06": 0.87, "r²SCAN+rVV10": 0.78, "rev-vdW-DF2": 0.63}, {"member": "W_Ti", "note": "The defect overlaps its images, so this value depends on the cell's size. In r²SCAN+rVV10 it moves by +0.15 eV from Γ to the zone's boundary.", "HSE06": 2.98, "r²SCAN+rVV10": 2.88, "rev-vdW-DF2": 2.45}, {"member": "Re_Ti", "note": "Its reservoir is a metal that HSE06 suits poorly. A carrier spreads over the cell, so this value depends on the cell's size. In r²SCAN+rVV10 it moves by +0.29 eV from Γ to the zone's boundary.", "HSE06": 4.13, "r²SCAN+rVV10": 3.99, "rev-vdW-DF2": 3.55}], "agreement": {"margin": 0.1, "all methods": {"on_each_member's_sign": {"agree": 10, "disagree": 0}, "on_each_pair's_order": {"agree": 42, "disagree": 2, "too_close_to_tell": 1}}, "r²SCAN+rVV10 against HSE06": {"on_each_member's_sign": {"agree": 10, "disagree": 0}, "on_each_pair's_order": {"agree": 42, "disagree": 1, "too_close_to_tell": 2}, "mean_difference": -0.051, "mean_absolute_difference_as_percent_of_the_mean_size": 4.2, "mean_absolute_difference_in_changes_between_members_as_percent_of_their_mean_size": 5.9}, "rev-vdW-DF2 against HSE06": {"on_each_member's_sign": {"agree": 10, "disagree": 0}, "on_each_pair's_order": {"agree": 42, "disagree": 1, "too_close_to_tell": 2}, "mean_difference": -0.288, "mean_absolute_difference_as_percent_of_the_mean_size": 12.9, "mean_absolute_difference_in_changes_between_members_as_percent_of_their_mean_size": 14.6}}}, {"quantity": "the (+1/0) level, in eV above the middle of each method's own gap", "methods_and_checks": ["Plane-wave DFT, of single defects or pairs in free-standing monolayers, in cells of 72 to 252 sites at Γ, with no spin–orbit coupling. Each charge's lowest shape and spin was searched for, and charged cells are corrected to a lone defect. HSE06, r²SCAN+rVV10 and rev-vdW-DF2 are relaxed on their own lattices. The screened hybrid, whose exact exchange follows the sheet's screening, is a single point on HSE06's structure. X_Y is X on a site of Y, v a vacancy, ad an adatom and i an interstitial. The levels missed their lab check, by about 15% of the gap against 12 that were measured on substrates, and ordered those no better than chance. HSE06's type of doping was right in 24 of 26 cases. No formation energy was checked against a measurement."], "members": [{"member": "v_Ti", "note": "No such level was found in or near the gap."}, {"member": "S_Ti", "note": "HSE06's gap is 1.09 eV. At the charge +1 the carrier is lower when spread over the cell in r²SCAN+rVV10, where a higher state that holds it is counted.", "HSE06": -0.6, "screened hybrid": -0.6, "r²SCAN+rVV10": -0.57}, {"member": "V_Ti", "note": "No such level was found in or near the gap."}, {"member": "Cr_Ti", "note": "HSE06's gap is 1.09 eV. At the charge +1 the carrier is lower when spread over the cell in HSE06, where a higher state that holds it is counted.", "HSE06": -0.85, "screened hybrid": -0.74, "r²SCAN+rVV10": -0.55, "rev-vdW-DF2": -0.23}, {"member": "Nb_Ti", "note": "HSE06's gap is 1.09 eV.", "HSE06": -0.14, "screened hybrid": -0.15, "r²SCAN+rVV10": -0.16, "rev-vdW-DF2": -0.21}, {"member": "Mo_Ti", "note": "HSE06's gap is 1.09 eV.", "HSE06": -0.1, "screened hybrid": -0.09, "r²SCAN+rVV10": -0.14, "rev-vdW-DF2": -0.31}, {"member": "Hf_Ti", "note": "No such level was found in or near the gap."}, {"member": "Ta_Ti", "note": "HSE06's gap is 1.09 eV. The defect overlaps its images, so this value depends on the cell's size. In r²SCAN+rVV10 it moves by +0.18 eV from Γ to the zone's boundary. In rev-vdW-DF2 a carrier spreads over the cell, unlike in HSE06.", "HSE06": 0.06, "screened hybrid": 0.01, "r²SCAN+rVV10": -0.08, "rev-vdW-DF2": -0.18}, {"member": "W_Ti", "note": "HSE06's gap is 1.09 eV.", "HSE06": -0.02, "screened hybrid": -0.04, "r²SCAN+rVV10": -0.11, "rev-vdW-DF2": -0.26}, {"member": "Re_Ti", "note": "HSE06's gap is 1.09 eV. A carrier spreads over the cell, so this is a shallow, band-like level whose depth is mostly set by the cell's size, above all in the screened hybrid. In r²SCAN+rVV10 it moves by +0.21 eV from Γ to the zone's boundary.", "HSE06": 0.26, "screened hybrid": 0.17, "r²SCAN+rVV10": 0.02, "rev-vdW-DF2": -0.08}], "agreement": {"margin": 0.1, "all methods": {"on_each_member's_sign": {"agree": 3, "disagree": 0, "too_close_to_tell": 4}, "on_each_pair's_order": {"agree": 9, "disagree": 0, "too_close_to_tell": 12}}, "screened hybrid against HSE06": {"on_each_member's_sign": {"agree": 4, "disagree": 0, "too_close_to_tell": 3}, "on_each_pair's_order": {"agree": 17, "disagree": 0, "too_close_to_tell": 4}, "mean_difference": -0.00714, "mean_absolute_difference_as_percent_of_the_mean_size": 14.3, "mean_absolute_difference_in_changes_between_members_as_percent_of_their_mean_size": 15.5}, "r²SCAN+rVV10 against HSE06": {"on_each_member's_sign": {"agree": 3, "disagree": 0, "too_close_to_tell": 4}, "on_each_pair's_order": {"agree": 13, "disagree": 0, "too_close_to_tell": 8}, "mean_difference": -0.0286, "mean_absolute_difference_as_percent_of_the_mean_size": 42.4, "mean_absolute_difference_in_changes_between_members_as_percent_of_their_mean_size": 42.6}, "rev-vdW-DF2 against HSE06": {"on_each_member's_sign": {"agree": 2, "disagree": 0, "too_close_to_tell": 4}, "on_each_pair's_order": {"agree": 5, "disagree": 0, "too_close_to_tell": 10}, "mean_difference": -0.08, "mean_absolute_difference_as_percent_of_the_mean_size": 120.3, "mean_absolute_difference_in_changes_between_members_as_percent_of_their_mean_size": 85.7}}}, {"quantity": "the (0/-1) level, in eV above the middle of each method's own gap", "methods_and_checks": ["Plane-wave DFT, of single defects or pairs in free-standing monolayers, in cells of 72 to 252 sites at Γ, with no spin–orbit coupling. Each charge's lowest shape and spin was searched for, and charged cells are corrected to a lone defect. HSE06, r²SCAN+rVV10 and rev-vdW-DF2 are relaxed on their own lattices. The screened hybrid, whose exact exchange follows the sheet's screening, is a single point on HSE06's structure. X_Y is X on a site of Y, v a vacancy, ad an adatom and i an interstitial. The levels missed their lab check, by about 15% of the gap against 12 that were measured on substrates, and ordered those no better than chance. HSE06's type of doping was right in 24 of 26 cases. No formation energy was checked against a measurement."], "members": [{"member": "v_Ti", "note": "HSE06's gap is 1.09 eV. At the charge 0 the same atoms were 0.1 eV lower as another defect, in r²SCAN+rVV10, which isn't counted.", "HSE06": 0.4, "screened hybrid": 0.28, "r²SCAN+rVV10": 0.31, "rev-vdW-DF2": 0.35}, {"member": "S_Ti", "note": "HSE06's gap is 1.09 eV. At the charge -1, r²SCAN+rVV10 has another shape or spin than HSE06, and rev-vdW-DF2 starts from that. At the charge -1 the carrier is lower when spread over the cell in HSE06 and r²SCAN+rVV10, where a higher state that holds it is counted.", "HSE06": 0.78, "screened hybrid": 0.78, "r²SCAN+rVV10": 1.01, "rev-vdW-DF2": 1.06}, {"member": "V_Ti", "note": "HSE06's gap is 1.09 eV. At the charge -1, r²SCAN+rVV10 has another shape or spin than HSE06, and rev-vdW-DF2 starts from that. At the charge -1 the carrier is lower when spread over the cell in r²SCAN+rVV10, where a higher state that holds it is counted.", "HSE06": 0.65, "screened hybrid": 0.77, "r²SCAN+rVV10": 1.04}, {"member": "Cr_Ti", "note": "HSE06's gap is 1.09 eV.", "HSE06": 0.17, "screened hybrid": 0.28, "r²SCAN+rVV10": 0.46}, {"member": "Nb_Ti", "note": "HSE06's gap is 1.09 eV. At the charge -1 the carrier is lower when spread over the cell in HSE06, where a higher state that holds it is counted.", "HSE06": 0.86, "screened hybrid": 0.74}, {"member": "Mo_Ti", "note": "No such level was found in or near the gap."}, {"member": "Hf_Ti", "note": "No such level was found in or near the gap."}, {"member": "Ta_Ti", "note": "No such level was found in or near the gap."}, {"member": "W_Ti", "note": "No such level was found in or near the gap."}, {"member": "Re_Ti", "note": "HSE06's gap is 1.09 eV. A carrier spreads over the cell at one of the two charges, so this value depends on the cell's size. In r²SCAN+rVV10 it moves by -0.22 eV from Γ to the zone's boundary. At the charge -1 the carrier is lower when spread over the cell in r²SCAN+rVV10, where a higher state that holds it is counted.", "HSE06": 0.73, "screened hybrid": 0.84, "r²SCAN+rVV10": 1.02, "rev-vdW-DF2": 1.03}], "agreement": {"margin": 0.1, "all methods": {"on_each_member's_sign": {"agree": 6, "disagree": 0}, "on_each_pair's_order": {"agree": 8, "disagree": 1, "too_close_to_tell": 6}}, "screened hybrid against HSE06": {"on_each_member's_sign": {"agree": 6, "disagree": 0}, "on_each_pair's_order": {"agree": 8, "disagree": 0, "too_close_to_tell": 7}, "mean_difference": 0.0167, "mean_absolute_difference_as_percent_of_the_mean_size": 16.2, "mean_absolute_difference_in_changes_between_members_as_percent_of_their_mean_size": 42.8}, "r²SCAN+rVV10 against HSE06": {"on_each_member's_sign": {"agree": 5, "disagree": 0}, "on_each_pair's_order": {"agree": 6, "disagree": 1, "too_close_to_tell": 3}, "mean_difference": 0.222, "mean_absolute_difference_as_percent_of_the_mean_size": 47.3, "mean_absolute_difference_in_changes_between_members_as_percent_of_their_mean_size": 65.8}, "rev-vdW-DF2 against HSE06": {"on_each_member's_sign": {"agree": 3, "disagree": 0}, "on_each_pair's_order": {"agree": 2, "disagree": 0, "too_close_to_tell": 1}, "mean_difference": 0.177, "mean_absolute_difference_as_percent_of_the_mean_size": 33.0, "mean_absolute_difference_in_changes_between_members_as_percent_of_their_mean_size": 92.1}}}]}